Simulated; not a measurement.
{"formula": "RbTlSrCl6", "space_group": "P-31c", "property": "electric field gradients and quadrupole couplings", "method": {"name": "r²SCAN+rVV10", "program": "dft", "known_error": "In our tests on 74 crystals, 83 quadrupole couplings of various elements lay typically 10% from the measured ones, and within 25% four times in five, though small ones can be far off."}, "notes": ["The gradients are for atoms at rest. Vzz is the tensor's principal value of largest size. A coupling is the size of eQVzz/h, for the isotope's tabulated quadrupole moment Q (Stone, IAEA, INDC(NDS)-0833, 2021).", "Spin–orbit coupling is left out, which can move the gradients at and beside Tl. In our tests it moved some heavy elements' by next to nothing, and Bi's in Bi₂Se₃ by over half.", "We haven't compared a gradient at Tl with measurement, so the known error doesn't cover it.", "The remaining notes are on the crystal's structure and ground state.", "The gap of a halide in r²SCAN+rVV10 is typically 25 to 35% too narrow, by our tests."], "values": {"sites": {"Rb": {"Vzz_1e21_V_per_m2": 0.24, "asymmetry": 0.0, "isotope": "87Rb", "quadrupole_coupling_size_MHz": 0.762, "highest_NQR_line_MHz": 0.381}, "Tl": {"Vzz_1e21_V_per_m2": -0.71, "asymmetry": 0.0}, "Sr": {"Vzz_1e21_V_per_m2": 2.49, "asymmetry": 0.0, "isotope": "87Sr", "quadrupole_coupling_size_MHz": 18.4, "highest_NQR_line_MHz": 3.06}, "Cl": {"Vzz_1e21_V_per_m2": 12.6, "asymmetry": 0.27, "Vzz_axis": "towards a neighbouring Tl", "isotope": "35Cl", "quadrupole_coupling_size_MHz": 24.8, "highest_NQR_line_MHz": 12.6}}}, "structure": {"cell": {"a": 7.239, "c": 13.217}, "sites": [["Rb", "2b", 0, 0, 0], ["Tl", "2c", "1/3", "2/3", 0.25], ["Sr", "2d", "2/3", "1/3", 0.25], ["Cl", "12i", 0.0296, 0.387, 0.1347]], "relaxed_in": "r²SCAN+rVV10", "starting_structure": "a calculated one from the Alexandria database"}, "ground_state": {"method": "r²SCAN+rVV10", "program": "dft", "energy_above_hull_meV_per_atom": 55, "magnetic_order": "none"}, "notes_on_the_results": {"notes": ["By Löwdin's projections, Cl's p orbital along the axis of Vzz holds 1.68 electrons, and the two across it 1.90 each on average. These counts move charge from anions to cations, so they compare only between sites with like neighbours, and to about 0.03 electron. In our tests such counts followed large changes of a gradient, but not always those of about 10%."]}, "run_times": {"this_property": ["r²SCAN+rVV10 single point with electric field gradients (18 atoms, 75 k-points): 13 s on 16 vCPUs (Intel Xeon).", "r²SCAN+rVV10 single point (18 atoms, 75 k-points): 13 s on 16 vCPUs (Intel Xeon).", "Together these used 6.9 vCPU-minutes."]}}